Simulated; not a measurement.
{"formula": "Sr2CuHfS5", "space_group": "Cmc2_1", "property": "electric field gradients and quadrupole couplings", "method": {"name": "r²SCAN", "program": "dft", "known_error": "In our tests on 74 crystals, 83 quadrupole couplings of various elements lay typically 10% from the measured ones, and within 25% four times in five, though small ones can be far off."}, "notes": ["The gradients are for atoms at rest. Vzz is the tensor's principal value of largest size. A coupling is the size of eQVzz/h, for the isotope's tabulated quadrupole moment Q (Stone, IAEA, INDC(NDS)-0833, 2021). A site's number counts its element's sites in the structure's order.", "Spin–orbit coupling is left out, which can move the gradients at and beside Hf. In our tests it moved some heavy elements' by next to nothing, and Bi's in Bi₂Se₃ by over half."], "caution": "Some of these results are doubtful; see the notes after them.", "structure": {"cell": {"a": 3.824, "b": 17.266, "c": 12.119}, "sites": [["Sr", "4a", 0, 0.1153, 0], ["Sr", "4a", 0, 0.124, 0.3637], ["Cu", "4a", 0, 0.4427, 0.251], ["Hf", "4a", 0, 0.2012, 0.6712], ["S", "4a", 0, 0.0504, 0.6553], ["S", "4a", 0, 0.2947, 0.029], ["S", "4a", 0, 0.305, 0.3154], ["S", "4a", 0, 0.3456, 0.679], ["S", "4a", 0, 0.5003, 0.4144]], "relaxed_in": "r²SCAN", "starting_structure": "a calculated one from the Alexandria database"}, "values": {"sites": {"Sr1": {"Vzz_1e21_V_per_m2": -4.59, "asymmetry": 0.98, "isotope": "87Sr", "quadrupole_coupling_size_MHz": 33.8, "highest_NQR_line_MHz": 5.17}, "Sr2": {"Vzz_1e21_V_per_m2": 3.44, "asymmetry": 0.14, "isotope": "87Sr", "quadrupole_coupling_size_MHz": 25.4, "highest_NQR_line_MHz": 4.22}, "Cu": {"Vzz_1e21_V_per_m2": -3.91, "asymmetry": 0.73, "Vzz_axis": "at 68° to its shortest bond (to S)", "isotope": "63Cu", "quadrupole_coupling_size_MHz": 20.8, "highest_NQR_line_MHz": 11.3}, "Hf": {"Vzz_1e21_V_per_m2": -12.2, "asymmetry": 0.48, "isotope": "177Hf", "quadrupole_coupling_size_MHz": 991, "highest_NQR_line_MHz": 207}, "S1": {"Vzz_1e21_V_per_m2": -6.69, "asymmetry": 0.29, "isotope": "33S", "quadrupole_coupling_size_MHz": 11.2, "highest_NQR_line_MHz": 5.69}, "S2": {"Vzz_1e21_V_per_m2": -3.9, "asymmetry": 0.74, "isotope": "33S", "quadrupole_coupling_size_MHz": 6.54, "highest_NQR_line_MHz": 3.56}, "S3": {"Vzz_1e21_V_per_m2": -1.93, "asymmetry": 0.49, "isotope": "33S", "quadrupole_coupling_size_MHz": 3.25, "highest_NQR_line_MHz": 1.69}, "S4": {"Vzz_1e21_V_per_m2": -1.46, "asymmetry": 0.33, "isotope": "33S", "quadrupole_coupling_size_MHz": 2.46, "highest_NQR_line_MHz": 1.25}, "S5": {"Vzz_1e21_V_per_m2": 6.42, "asymmetry": 0.63, "isotope": "33S", "quadrupole_coupling_size_MHz": 10.8, "highest_NQR_line_MHz": 5.73}}}, "ground_state": {"method": "r²SCAN", "program": "dft", "energy_above_hull_meV_per_atom": 47, "magnetic_order": "none"}, "notes_on_the_results": {"notes": ["By Löwdin's projections, Cu's d orbitals hold 9.60 electrons, and dxy + dx²−y² − (dxz + dyz)/2 − dz² is −0.20, with z along the axis of Vzz. These counts move charge from anions to cations, so they compare only between sites with like neighbours, and to about 0.03 electron. A positive imbalance makes Vzz more positive, but uneven p orbitals, which aren't counted, often outweigh it.", "At Sr1, Sr2, Hf, S1, S2, S3, S4 and S5, a coarser mesh of k-points may change the gradient by up to a quarter, or by 0.04 × 10²¹ V/m² where it is small.", "Where the asymmetry is near 1, Vzz's sign and axis say little."]}, "run_times": {"this_property": ["r²SCAN single point with electric field gradients, 2 runs (18 atoms): 28 s (240 k-points) and 61 s (540 k-points) on 16 vCPUs (AMD EPYC).", "r²SCAN single point (18 atoms, 240 k-points): 42 s on 16 vCPUs (AMD EPYC).", "Together these used 35 vCPU-minutes."]}}